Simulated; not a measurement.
{"formula": "Mn4GeC2As", "space_group": "P-6m2", "property": "magnetic moments under pressure", "method": {"name": "r²SCAN, from cells of slightly less and more volume with the shape and atoms relaxed, at 0 K", "program": "dft", "known_error": "In our tests of r²SCAN on three strongly magnetic metals, the net moment's fall with pressure was within 12% of the measured one in two of them, but three times too small in YFe₂, and in 29 crystals whose d ln m/d ln V was 1 or more, another meta-GGA found no magnetic order in half, and typically differed by a factor of two in the rest."}, "notes": ["r²SCAN can give V, Cr or Mn moments that are too large, or that the real metal lacks, and may then make it far too soft. In one test, on ten metals in which a third or more of the atoms were of those elements and had at least 1 μB, three bulk moduli were 24 to 43% below the measured ones, and the rest within 18%.", "The remaining notes are on the crystal's structure and ground state.", "r²SCAN can give a metal moments that are too large, or that the real one lacks, and can choose the wrong order."], "values": {"log_moment_slope_with_log_volume": 1.47, "hydrostatic_bulk_modulus_GPa": 153}, "structure": {"cell": {"a": 3.029, "c": 11.51}, "sites": [["Mn", "2g", 0, 0, 0.3417], ["Mn", "2h", "1/3", "2/3", 0.1653], ["Ge", "1a", 0, 0, 0], ["C", "2i", "2/3", "1/3", 0.2523], ["As", "1d", "1/3", "2/3", 0.5]], "relaxed_in": "r²SCAN", "starting_structure": "a calculated one from the Open Quantum Materials Database"}, "ground_state": {"method": "r²SCAN", "program": "dft", "energy_above_hull_meV_per_atom": 173, "magnetic_order": "antiferromagnetic"}, "notes_on_the_results": {"notes": ["With 2% less and more volume (steps of 0.02 in ln V), and the shape and atoms relaxed, in the same magnetic order, the pressure changes by +3.23 and −2.90 GPa, which is a bulk modulus of 153 GPa. Each 1% of volume changes a by 0.37% and c by 0.26%.", "The integral of the spin density's size, which is 1.34 μB per atom, changes by −2.91% when squeezed and by +2.98% when stretched, so d ln m/d ln V is 1.47."]}, "run_times": {"this_property": ["r²SCAN relaxation in a fixed cell, 5 runs (8 atoms, 1,280 k-points, spin-polarised): from 22 s (1 step) to 59 s (4 steps) on 16 vCPUs (Intel Xeon), summing to 3.3 min."]}}